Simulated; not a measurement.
{"formula": "NiRhP", "space_group": "P4/nmm", "property": "vacancy", "of": {"defect": "Rh vacancy", "charge": 0}, "method": {"name": "r²SCAN supercell, relaxed in a fixed cell", "program": "dft", "known_error": "In 25 pure metals the vacancy's energy was 0.3 eV from the measured one on average and up to 1.1 eV off; no alloy or metallic compound was checked, and of magnetic compounds only two oxides, whose O vacancies were 0.3 and 0.9 eV too high."}, "notes": ["It is in a supercell of 60 atoms that repeats every 9.7 Å.", "In the compound the chemical potential of Rh is at most its element's, and wherever it is lower, the vacancy costs less by as much."], "values": {"formation_energy_with_its_atom_put_in_its_element_eV": 1.32, "the_same_with_no_atom_moved_eV": 1.59, "element_as": "fcc Rh (space group Fm-3m)", "change_of_net_moment_muB": 0.0}, "structure": {"origin_choice": 2, "cell": {"a": 3.491, "c": 5.833}, "sites": [["Ni", "2a", 0.75, 0.25, 0], ["Rh", "2c", 0.25, 0.25, 0.3682], ["P", "2c", 0.25, 0.25, 0.753]], "relaxed_in": "r²SCAN", "starting_structure": "a calculated one from the Materials Project"}, "ground_state": {"method": "r²SCAN", "program": "dft", "energy_above_hull_meV_per_atom": 0, "magnetic_order": "none"}, "notes_on_the_results": {"notes": ["Relaxing moves the nearest atoms: 5 P by between 0.08 Å inwards and 0.03 Å outwards.", "A learned potential (PET-OMat) gave DFT its first guess, and found no other low minimum by pushing the atoms around this vacancy."]}, "run_times": {"this_property": ["The learned potential PET-OMat, relaxations of a supercell with a vacancy (59 atoms, 1 defect position): 32 s on 16 vCPUs (AMD EPYC).", "r²SCAN relaxation in a fixed cell, 2 runs (3×3×3 k-mesh): 58 s (60 atoms, 4 steps) and 83 s (59 atoms, 5 steps) on 16 vCPUs (Intel Xeon).", "r²SCAN single point, 4 runs (59 atoms): from 31 s (3×3×3 k-mesh) to 2.7 min (192 k-points) on 16 vCPUs (Intel Xeon), summing to 5.5 min.", "r²SCAN single point, 2 runs (6 atoms): 5 s (270 k-points) and 18 s (1,920 k-points) on 4 vCPUs (AMD EPYC).", "Together these used 2.3 vCPU-hours.", "Its runs, timed or not, include those on the perfect crystal, but not any shared ones behind its element's energy."]}}